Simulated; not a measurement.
{"formula": "Mn7P4", "space_group": "P-6m2", "property": "relaxed structure and formation energy", "method": {"name": "r²SCAN", "program": "dft", "known_error": "On magnetic metals in our tests, it missed measured formation enthalpies by 0.08 eV per atom and volumes by 2% on average. Its competing phases and elements may have used any of our builds. Put on one zero, their energies agreed within 0.13 meV per atom in nine of ten, but about one magnetic run in fifty ended in another state."}, "notes": ["A learned potential took the relaxation's first steps, and DFT finished it. No distortion of lower symmetry was looked for, except any that an order of spins or orbitals brings, so the crystal may be unstable against one.", "The hull is built from a list of measured and predicted phases of these elements, in the same method. Most of those were relaxed by a learned potential and then loosely by DFT, which in a few left the potential's cell as it was.", "In our tests the cohesive energies of 22 transition metals missed by 0.4 eV per atom on average, and a compound carries its elements' errors in proportion.", "The states at the Fermi level are averaged over about 0.1 eV.", "A label such as Mn1 counts that element's sites, in the structure's order.", "The formation energy is relative to antiferromagnetic δ-Mn (lower in r²SCAN than its usual form) and black P (measured enthalpies usually start from red P or else from white P, which lies higher).", "Our list of phases has no other structure of this formula, so none was compared.", "r²SCAN can give a metal moments that are too large, or that the real one lacks, and can choose the wrong order.", "r²SCAN's large moments on Mn made several metals' volumes over 5% too large in our tests."], "caution": "Some of these results are doubtful; see the notes after them.", "values": {"formation_energy_eV_per_atom": -0.53, "energy_above_hull_meV_per_atom": 25, "cohesive_energy_eV_per_atom": 3.82, "band_gap_eV": 0.0, "states_at_fermi_level_per_eV_per_atom": 0.51, "unenhanced_sommerfeld_coefficient_mJ_per_K2_per_mol_of_atoms": 1.2, "density_g_per_cm3": 6.11, "volume_Å3_per_atom": 12.56, "magnetic_order": "antiferromagnetic", "kind_of_order_is_decided_in_this_method": true, "net_moment_μB_per_formula_unit": 0.0, "dimensions_of_bonding": 3, "is_polar": false, "nearest_neighbours_Å": {"Mn–P": 2.28}, "neighbours": {"Mn1": "6 P at 2.70 Å and 6 Mn at 2.92 Å [MnP₆ trigonal prism]", "Mn2": "5 P at 2.41 Å and 6 Mn (4 at 2.69 and 2 at 2.78 Å)", "Mn3": "4 P (2 at 2.28 and 2 at 2.31 Å) and 8 Mn (4 at 2.69, 2 at 2.78 and 2 at 2.92 Å) [MnP₄ tetrahedron, angles 92 to 114°]", "P1": "9 Mn (6 at 2.31 and 3 at 2.41 Å)", "P2": "8 Mn (2 at 2.28, 4 at 2.41 and 2 at 2.70 Å)"}, "lowest_mixture_of_other_formulas": [{"formula": "Mn2P", "space_group": "Pnma", "share_of_atoms": 0.818, "formation_energy_eV_per_atom": -0.553, "structure_is_by_analogy": true}, {"formula": "MnP", "space_group": "Pnma", "share_of_atoms": 0.182, "formation_energy_eV_per_atom": -0.558, "structure_is_from": "the Materials Project"}], "energy_above_that_mixture_meV_per_atom": 25}, "structure": {"cell": {"a": 6.942, "c": 3.311}, "sites": [["Mn", "1a", 0, 0, 0], ["Mn", "3j", 0.5334, 0.4666, 0], ["Mn", "3k", 0.1998, 0.8002, 0.5], ["P", "1c", "1/3", "2/3", 0], ["P", "3k", 0.8227, 0.1773, 0.5]], "relaxed_in": "r²SCAN", "before_relaxation": {"source": "a calculated one from the Alexandria database", "space_group": "P-6m2", "cell": {"a": 6.878, "c": 3.212}, "sites": [["Mn", "1a", 0, 0, 0], ["Mn", "3j", 0.5375, 0.4625, 0], ["Mn", "3k", 0.1993, 0.8007, 0.5], ["P", "1c", "1/3", "2/3", 0], ["P", "3k", 0.8253, 0.1747, 0.5]]}}, "notes_on_the_results": {"notes": ["Through its 6 P, Mn1 shares faces with 2 Mn, edges with 12 Mn, and corners with 12 Mn (Mn–P–Mn 141°). Through its 5 P, Mn2 shares edges with 10 Mn, and corners with 16 Mn (Mn–P–Mn 120 to 141°). Through its 4 P, Mn3 shares edges with 8 Mn, and corners with 14 Mn (Mn–P–Mn 92 to 139°).", "The Mn₂P in the mixture lies 18 meV per atom below a measured form, which is in space group P-62m (COD 1539073).", "The relaxed crystal is itself among the listed phases, one from Alexandria.", "In its magnetic order, a distortion shifts atoms by up to 0.05 Å, which is averaged out in the structure that is given."]}, "run_times": {"relaxation_and_ground_state": ["The learned potential PET-OMat, first guess at the structure, which DFT may not use (11 atoms): 10 s on 4 vCPUs (AMD EPYC).", "r²SCAN single point, 25 runs (11 atoms, spin-polarised): from 13 s (112 k-points) to 43 s (735 k-points) on 4 vCPUs (AMD EPYC), summing to 10 min.", "r²SCAN single point, 13 runs (spin-polarised): from 10 s (22 atoms, 150 k-points, light settings) to 30 s (22 atoms, 360 k-points) on 16 vCPUs (AMD EPYC), summing to 3.8 min.", "r²SCAN relaxation, 8 runs (spin-polarised): from 20 s (11 atoms, 297 k-points, 8 steps) to 87 s (22 atoms, 162 k-points, 13 steps) on 16 vCPUs (AMD EPYC), summing to 5.1 min.", "r²SCAN single point with band energies (22 atoms, 360 k-points, bands at 167 k-points, spin-polarised): 93 s on 16 vCPUs (AMD EPYC).", "Together these used 3.5 vCPU-hours."]}}